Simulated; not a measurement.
{"formula": "K2S5", "space_group": "P2_12_12_1", "property": "infrared spectrum", "method": {"name": "r²SCAN+rVV10, from the harmonic vibrations at Γ and the Born charges, with the response to a field in r²SCAN", "program": "dft", "known_error": "In our tests of r²SCAN on 200 measured infrared and Raman lines of 41 crystals, half of the frequencies were within 1.6% and nine in ten within 7%, soft ones worst, but no intensity was compared with a measurement."}, "notes": ["By symmetry, the optical modes are 21A, seen in Raman spectra alone; and 20B1 + 20B2 + 20B3, seen in both Raman and infrared spectra.", "Only a few kinds of bond are examined in naming a mode's motion, so it may also stretch others.", "The lines are at their harmonic, transverse frequencies. Stability away from Γ wasn't calculated. Intensities are areas, averaged over directions and for a mole of the formula as it's written. A relative one has the largest as 100, and is null where symmetry forbids the line. Brackets give the direction of the field that is absorbed. Only the main shares of the kinetic energy are given.", "The remaining notes are on the crystal's structure and ground state.", "The gap in r²SCAN+rVV10 is typically 20 to 30% too narrow, by our tests."], "caution": "Some of these results are doubtful; see the notes after them.", "structure": {"cell": {"a": 6.388, "b": 6.597, "c": 16.879}, "sites": [["K", "4a", 0.0832, 0.2466, 0.1611], ["K", "4a", 0.1148, 0.4155, 0.512], ["S", "4a", 0.0548, 0.7497, 0.159], ["S", "4a", 0.055, 0.6137, 0.801], ["S", "4a", 0.0744, 0.363, 0.8754], ["S", "4a", 0.087, 0.9175, 0.5216], ["S", "4a", 0.2462, 0.838, 0.8488]], "relaxed_in": "r²SCAN+rVV10", "starting_structure": "a calculated one from the Materials Project"}, "values": {"infrared_active_lines": 60, "strongest_line_cm-1": 480, "its_intensity_km_per_mol": 73.3, "total_intensity_km_per_mol": 593, "highest_polar_longitudinal_frequency_cm-1": 502, "lines": [{"frequency_cm-1": 33, "symmetry": "A", "relative_intensity": null, "raman_active": true, "kinetic_energy": "S 64%, K 36%", "motion": "shifts S₅ groups"}, {"frequency_cm-1": 34, "symmetry": "B1 (∥ c)", "relative_intensity": 0, "raman_active": true, "kinetic_energy": "S 52%, K 48%"}, {"frequency_cm-1": 37, "symmetry": "A", "relative_intensity": null, "raman_active": true, "kinetic_energy": "S 74%, K 26%"}, {"frequency_cm-1": 46, "symmetry": "B1 (∥ c)", "relative_intensity": 0, "raman_active": true, "kinetic_energy": "S 76%, K 24%", "motion": "shifts S₅ groups"}, {"frequency_cm-1": 50, "symmetry": "B2 (∥ b)", "relative_intensity": 10, "raman_active": true, "kinetic_energy": "S 79%, K 21%"}, {"frequency_cm-1": 52, "symmetry": "B3 (∥ a)", "relative_intensity": 3, "raman_active": true, "kinetic_energy": "S 79%, K 21%", "motion": "turns S₅ groups"}, {"frequency_cm-1": 60, "symmetry": "B2 (∥ b)", "relative_intensity": 0, "raman_active": true, "kinetic_energy": "S 70%, K 30%", "motion": "shifts S₅ groups"}, {"frequency_cm-1": 62, "symmetry": "B3 (∥ a)", "relative_intensity": 7, "raman_active": true, "kinetic_energy": "S 58%, K 42%"}, {"frequency_cm-1": 62, "symmetry": "B1 (∥ c)", "relative_intensity": 0, "raman_active": true, "kinetic_energy": "S 97%", "motion": "turns S₅ groups"}, {"frequency_cm-1": 64, "symmetry": "A", "relative_intensity": null, "raman_active": true, "kinetic_energy": "S 54%, K 46%"}, {"frequency_cm-1": 68, "symmetry": "B2 (∥ b)", "relative_intensity": 5, "raman_active": true, "kinetic_energy": "S 58%, K 42%"}, {"frequency_cm-1": 69, "symmetry": "B3 (∥ a)", "relative_intensity": 0, "raman_active": true, "kinetic_energy": "S 68%, K 32%", "motion": "turns S₅ groups"}, {"frequency_cm-1": 72, "symmetry": "B3 (∥ a)", "relative_intensity": 0, "raman_active": true, "kinetic_energy": "S 65%, K 35%"}, {"frequency_cm-1": 74, "symmetry": "A", "relative_intensity": null, "raman_active": true, "kinetic_energy": "S 73%, K 27%"}, {"frequency_cm-1": 77, "symmetry": "B1 (∥ c)", "relative_intensity": 17, "raman_active": true, "kinetic_energy": "S 64%, K 36%"}, {"frequency_cm-1": 78, "symmetry": "A", "relative_intensity": null, "raman_active": true, "kinetic_energy": "K 54%, S 46%"}, {"frequency_cm-1": 78, "symmetry": "B2 (∥ b)", "relative_intensity": 1, "raman_active": true, "kinetic_energy": "S 82%, K 18%"}, {"frequency_cm-1": 82, "symmetry": "B1 (∥ c)", "relative_intensity": 9, "raman_active": true, "kinetic_energy": "S 51%, K 49%"}, {"frequency_cm-1": 85, "symmetry": "B3 (∥ a)", "relative_intensity": 19, "raman_active": true, "kinetic_energy": "S 64%, K 36%"}, {"frequency_cm-1": 85, "symmetry": "A", "relative_intensity": null, "raman_active": true, "kinetic_energy": "S 69%, K 31%"}, {"frequency_cm-1": 88, "symmetry": "B2 (∥ b)", "relative_intensity": 4, "raman_active": true, "kinetic_energy": "K 69%, S 31%"}, {"frequency_cm-1": 89, "symmetry": "A", "relative_intensity": null, "raman_active": true, "kinetic_energy": "K 59%, S 41%"}, {"frequency_cm-1": 92, "symmetry": "B2 (∥ b)", "relative_intensity": 1, "raman_active": true, "kinetic_energy": "S 59%, K 41%"}, {"frequency_cm-1": 95, "symmetry": "B3 (∥ a)", "relative_intensity": 10, "raman_active": true, "kinetic_energy": "K 65%, S 35%"}, {"frequency_cm-1": 96, "symmetry": "B3 (∥ a)", "relative_intensity": 0, "raman_active": true, "kinetic_energy": "K 57%, S 43%"}, {"frequency_cm-1": 97, "symmetry": "A", "relative_intensity": null, "raman_active": true, "kinetic_energy": "K 60%, S 40%"}, {"frequency_cm-1": 99, "symmetry": "B1 (∥ c)", "relative_intensity": 6, "raman_active": true, "kinetic_energy": "S 62%, K 38%"}, {"frequency_cm-1": 99, "symmetry": "B3 (∥ a)", "relative_intensity": 0, "raman_active": true, "kinetic_energy": "S 53%, K 47%"}, {"frequency_cm-1": 103, "symmetry": "A", "relative_intensity": null, "raman_active": true, "kinetic_energy": "S 57%, K 43%"}, {"frequency_cm-1": 103, "symmetry": "B1 (∥ c)", "relative_intensity": 14, "raman_active": true, "kinetic_energy": "K 74%, S 26%"}, {"frequency_cm-1": 104, "symmetry": "B2 (∥ b)", "relative_intensity": 1, "raman_active": true, "kinetic_energy": "K 73%, S 27%"}, {"frequency_cm-1": 116, "symmetry": "B2 (∥ b)", "relative_intensity": 5, "raman_active": true, "kinetic_energy": "K 64%, S 36%"}, {"frequency_cm-1": 118, "symmetry": "B3 (∥ a)", "relative_intensity": 0, "raman_active": true, "kinetic_energy": "K 53%, S 47%"}, {"frequency_cm-1": 118, "symmetry": "A", "relative_intensity": null, "raman_active": true, "kinetic_energy": "S 51%, K 49%"}, {"frequency_cm-1": 121, "symmetry": "B1 (∥ c)", "relative_intensity": 1, "raman_active": true, "kinetic_energy": "K 83%, S 17%"}, {"frequency_cm-1": 128, "symmetry": "B2 (∥ b)", "relative_intensity": 14, "raman_active": true, "kinetic_energy": "S 68%, K 32%"}, {"frequency_cm-1": 129, "symmetry": "B1 (∥ c)", "relative_intensity": 20, "raman_active": true, "kinetic_energy": "K 53%, S 47%"}, {"frequency_cm-1": 130, "symmetry": "B3 (∥ a)", "relative_intensity": 61, "raman_active": true, "kinetic_energy": "S 53%, K 47%"}, {"frequency_cm-1": 134, "symmetry": "A", "relative_intensity": null, "raman_active": true, "kinetic_energy": "S 51%, K 49%"}, {"frequency_cm-1": 135, "symmetry": "B1 (∥ c)", "relative_intensity": 8, "raman_active": true, "kinetic_energy": "S 53%, K 47%"}, {"frequency_cm-1": 137, "symmetry": "A", "relative_intensity": null, "raman_active": true, "kinetic_energy": "S 63%, K 37%"}, {"frequency_cm-1": 139, "symmetry": "B2 (∥ b)", "relative_intensity": 16, "raman_active": true, "kinetic_energy": "K 51%, S 49%"}, {"frequency_cm-1": 140, "symmetry": "B3 (∥ a)", "relative_intensity": 45, "raman_active": true, "kinetic_energy": "S 51%, K 49%"}, {"frequency_cm-1": 145, "symmetry": "B1 (∥ c)", "relative_intensity": 0, "raman_active": true, "kinetic_energy": "S 70%, K 30%"}, {"frequency_cm-1": 145, "symmetry": "B2 (∥ b)", "relative_intensity": 62, "raman_active": true, "kinetic_energy": "S 68%, K 32%"}, {"frequency_cm-1": 152, "symmetry": "B3 (∥ a)", "relative_intensity": 0, "raman_active": true, "kinetic_energy": "S 67%, K 33%"}, {"frequency_cm-1": 152, "symmetry": "B1 (∥ c)", "relative_intensity": 40, "raman_active": true, "kinetic_energy": "S 53%, K 47%"}, {"frequency_cm-1": 153, "symmetry": "A", "relative_intensity": null, "raman_active": true, "kinetic_energy": "S 63%, K 37%"}, {"frequency_cm-1": 156, "symmetry": "B2 (∥ b)", "relative_intensity": 5, "raman_active": true, "kinetic_energy": "S 51%, K 49%"}, {"frequency_cm-1": 156, "symmetry": "B1 (∥ c)", "relative_intensity": 32, "raman_active": true, "kinetic_energy": "S 75%, K 25%"}, {"frequency_cm-1": 157, "symmetry": "A", "relative_intensity": null, "raman_active": true, "kinetic_energy": "S 65%, K 35%"}, {"frequency_cm-1": 160, "symmetry": "B2 (∥ b)", "relative_intensity": 27, "raman_active": true, "kinetic_energy": "S 68%, K 32%"}, {"frequency_cm-1": 168, "symmetry": "B3 (∥ a)", "relative_intensity": 0, "raman_active": true, "kinetic_energy": "S 61%, K 39%"}, {"frequency_cm-1": 180, "symmetry": "B3 (∥ a)", "relative_intensity": 4, "raman_active": true, "kinetic_energy": "S 91%", "motion": "bends S₅ groups"}, {"frequency_cm-1": 182, "symmetry": "B1 (∥ c)", "relative_intensity": 20, "raman_active": true, "kinetic_energy": "S 92%", "motion": "bends S₅ groups"}, {"frequency_cm-1": 183, "symmetry": "A", "relative_intensity": null, "raman_active": true, "kinetic_energy": "S 89%", "motion": "bends S₅ groups"}, {"frequency_cm-1": 187, "symmetry": "B2 (∥ b)", "relative_intensity": 1, "raman_active": true, "kinetic_energy": "S 89%", "motion": "bends S₅ groups"}, {"frequency_cm-1": 254, "symmetry": "A", "relative_intensity": null, "raman_active": true, "kinetic_energy": "S 100%", "motion": "bends S₅ groups"}, {"frequency_cm-1": 259, "symmetry": "B2 (∥ b)", "relative_intensity": 33, "raman_active": true, "kinetic_energy": "S 98%", "motion": "bends S₅ groups"}, {"frequency_cm-1": 259, "symmetry": "B3 (∥ a)", "relative_intensity": 0, "raman_active": true, "kinetic_energy": "S 100%", "motion": "bends S₅ groups"}, {"frequency_cm-1": 262, "symmetry": "B1 (∥ c)", "relative_intensity": 0, "raman_active": true, "kinetic_energy": "S 99%", "motion": "bends S₅ groups"}, {"frequency_cm-1": 271, "symmetry": "B2 (∥ b)", "relative_intensity": 4, "raman_active": true, "kinetic_energy": "S 100%", "motion": "bends S₅ groups"}, {"frequency_cm-1": 272, "symmetry": "A", "relative_intensity": null, "raman_active": true, "kinetic_energy": "S 100%", "motion": "bends S₅ groups"}, {"frequency_cm-1": 278, "symmetry": "B1 (∥ c)", "relative_intensity": 13, "raman_active": true, "kinetic_energy": "S 100%", "motion": "bends S₅ groups"}, {"frequency_cm-1": 279, "symmetry": "B3 (∥ a)", "relative_intensity": 11, "raman_active": true, "kinetic_energy": "S 100%", "motion": "bends S₅ groups"}, {"frequency_cm-1": 382, "symmetry": "B2 (∥ b)", "relative_intensity": 37, "raman_active": true, "kinetic_energy": "S 100%", "motion": "stretches S–S antisymmetrically"}, {"frequency_cm-1": 382, "symmetry": "B1 (∥ c)", "relative_intensity": 0, "raman_active": true, "kinetic_energy": "S 100%", "motion": "stretches S–S antisymmetrically"}, {"frequency_cm-1": 384, "symmetry": "A", "relative_intensity": null, "raman_active": true, "kinetic_energy": "S 100%", "motion": "stretches S–S antisymmetrically"}, {"frequency_cm-1": 384, "symmetry": "B3 (∥ a)", "relative_intensity": 7, "raman_active": true, "kinetic_energy": "S 100%", "motion": "stretches S–S antisymmetrically"}, {"frequency_cm-1": 419, "symmetry": "A", "relative_intensity": null, "raman_active": true, "kinetic_energy": "S 100%", "motion": "stretches S–S symmetrically"}, {"frequency_cm-1": 419, "symmetry": "B2 (∥ b)", "relative_intensity": 0, "raman_active": true, "kinetic_energy": "S 100%", "motion": "stretches S–S symmetrically"}, {"frequency_cm-1": 420, "symmetry": "B3 (∥ a)", "relative_intensity": 0, "raman_active": true, "kinetic_energy": "S 100%", "motion": "stretches S–S symmetrically"}, {"frequency_cm-1": 420, "symmetry": "B1 (∥ c)", "relative_intensity": 0, "raman_active": true, "kinetic_energy": "S 100%", "motion": "stretches S–S symmetrically"}, {"frequency_cm-1": 480, "symmetry": "B3 (∥ a)", "relative_intensity": 100, "raman_active": true, "kinetic_energy": "S 100%", "motion": "stretches S–S"}, {"frequency_cm-1": 481, "symmetry": "B1 (∥ c)", "relative_intensity": 19, "raman_active": true, "kinetic_energy": "S 100%", "motion": "stretches S–S"}, {"frequency_cm-1": 481, "symmetry": "A", "relative_intensity": null, "raman_active": true, "kinetic_energy": "S 100%", "motion": "stretches S–S"}, {"frequency_cm-1": 483, "symmetry": "B2 (∥ b)", "relative_intensity": 11, "raman_active": true, "kinetic_energy": "S 100%", "motion": "stretches S–S"}, {"frequency_cm-1": 496, "symmetry": "B1 (∥ c)", "relative_intensity": 90, "raman_active": true, "kinetic_energy": "S 100%", "motion": "stretches S–S"}, {"frequency_cm-1": 501, "symmetry": "B3 (∥ a)", "relative_intensity": 7, "raman_active": true, "kinetic_energy": "S 100%", "motion": "stretches S–S"}, {"frequency_cm-1": 501, "symmetry": "B2 (∥ b)", "relative_intensity": 5, "raman_active": true, "kinetic_energy": "S 100%", "motion": "stretches S–S"}, {"frequency_cm-1": 501, "symmetry": "A", "relative_intensity": null, "raman_active": true, "kinetic_energy": "S 100%", "motion": "stretches S–S"}]}, "ground_state": {"method": "r²SCAN+rVV10", "program": "dft", "energy_above_hull_meV_per_atom": 0, "magnetic_order": "none"}, "notes_on_the_results": {"notes": ["The second strongest line, at 496 cm⁻¹, is 90% as strong as the strongest, so a small error could make them change places.", "The Born charges, as means over directions and each element's atoms, are 1.21 for K and −0.48 for S. A line's dipole needn't follow from the mean Born charges, since their principal values run from −1.78 to 0.89 for S.", "The remaining notes are on the crystal's structure and ground state.", "Only estimates put some other structures of this formula higher, so one may still be lower. They rest partly on a stored DFT result in the DFT code's r²SCAN, shifted by a fit to the scale of the DFT code's r²SCAN+rVV10, and partly on a structure that a learned potential relaxed, and DFT didn't."]}, "run_times": {"this_property": ["r²SCAN+rVV10 finite-difference Γ-point phonons with their ground state (28 atoms, 24 k-points): 5.5 min on 16 vCPUs (AMD EPYC).", "r²SCAN DFPT permittivity and Born charges with their ground state (28 atoms, 24 k-points, further k-points of its own for the field's response): 4 s on one H100 GPU.", "Together these used 88 vCPU-minutes and 4 s of an H100."]}}